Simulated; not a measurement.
{"formula": "NaSrPuCl6", "space_group": "P-31c", "property": "relaxed structure and formation energy", "method": {"name": "r²SCAN+rVV10", "program": "dft", "known_error": "On compounds of Pa to Cm in our tests, with or without rVV10, it missed over 50 measured formation enthalpies by 0.07 to 0.08 eV per atom and 147 volumes by 2.2% on average."}, "notes": ["A learned potential took the relaxation's first steps, and DFT finished it. No distortion of lower symmetry was looked for, except any that an order of spins or orbitals brings, so the crystal may be unstable against one.", "The values with spin–orbit coupling rest on a further run, with no atom moved and the spins started along c. All the others leave it out. With Pa to Cm we haven't tested the coupling's effect on the formation energy against measurement, and it can differ much between functionals and between programs.", "The hull is built from a list of measured and predicted phases of these elements, in the same method. Most of those were relaxed by a learned potential and then loosely by DFT, which in a few left the potential's cell as it was.", "In our tests the cohesive energies of Th to Cm missed by up to 1 eV per atom.", "The density takes Pu's mass number as 244.", "Our list of phases has no other structure of this formula, so none was compared.", "A partly filled 5f shell has several states in r²SCAN, and a calculation can end in one that is up to 0.1 eV per atom above the lowest, with another gap and another ranking of the magnetic orders.", "The moments on plutonium are the spins alone, without the orbital moment, which opposes the spin and is usually as large or larger. The real moments on plutonium, and their order, may be quite different, or they may vanish. With five 5f electrons plutonium's real moment is about 1 μB at most, and with six it is zero, so a larger spin here doesn't mean a larger real moment.", "Plutonium has no stable isotope, so this crystal is radioactive.", "With spin–orbit coupling a gap in r²SCAN+rVV10 is usually too narrow, so it needn't be nearer the real one than the gap without.", "r²SCAN+rVV10 can choose the wrong magnetic order, or give one to a crystal that really has none."], "caution": "Some of these results are doubtful; see the notes after them.", "values": {"formation_energy_eV_per_atom": -2.516, "energy_above_hull_meV_per_atom": 56, "cohesive_energy_eV_per_atom": 4.14, "band_gap_eV": 1.14, "gap_is_direct": true, "least_direct_gap_eV": 1.14, "density_g_per_cm3": 3.59, "volume_Å3_per_atom": 29.16, "magnetic_order": "ferromagnetic", "kind_of_order_is_decided_in_this_method": false, "net_moment_μB_per_formula_unit": 5.0, "formation_energy_with_spin_orbit_eV_per_atom": -2.504, "band_gap_with_spin_orbit_eV": 0.98, "dimensions_of_bonding": 3, "is_polar": false, "nearest_neighbours_Å": {"Pu–Cl": 2.72, "Na–Cl": 2.76, "Sr–Cl": 2.9}, "neighbours": {"Na": "6 Cl at 2.76 Å [NaCl₆ octahedron, angles 85 to 93°]", "Sr": "6 Cl at 2.90 Å [SrCl₆ octahedron]", "Pu": "6 Cl at 2.72 Å [PuCl₆ octahedron, angles 86 to 92°]", "Cl": "1 Pu at 2.72 Å, 1 Na at 2.76 Å and 1 Sr at 2.90 Å"}, "lowest_mixture_of_other_formulas": [{"formula": "PuCl3", "space_group": "P6_3/m", "share_of_atoms": 0.444, "formation_energy_eV_per_atom": -2.514, "structure_is_from": "the Materials Project"}, {"formula": "SrCl2", "space_group": "Pnma", "share_of_atoms": 0.333, "formation_energy_eV_per_atom": -2.932, "structure_is_by_analogy": true}, {"formula": "NaCl", "space_group": "Fm-3m", "share_of_atoms": 0.222, "formation_energy_eV_per_atom": -2.147, "structure_is_from": "the Materials Project"}], "energy_above_that_mixture_meV_per_atom": 56}, "structure": {"cell": {"a": 6.99, "c": 12.406}, "sites": [["Na", "2c", "1/3", "2/3", 0.25], ["Sr", "2b", 0, 0, 0], ["Pu", "2d", "2/3", "1/3", 0.25], ["Cl", "12i", 0.0035, 0.348, 0.6282]], "relaxed_in": "r²SCAN+rVV10", "before_relaxation": {"source": "a calculated one from the Alexandria database", "space_group": "P-31c", "cell": {"a": 7.123, "c": 12.6}, "sites": [["Na", "2c", "1/3", "2/3", 0.25], ["Sr", "2b", 0, 0, 0], ["Pu", "2d", "2/3", "1/3", 0.25], ["Cl", "12i", 0.0112, 0.3482, 0.6306]]}}, "notes_on_the_results": {"notes": ["The lowest orders that were compared lie within 1 meV per magnetic atom of each other, so in this method the crystal would order only below about 10 K, if at all, unless other pairs of spins couple more strongly.", "Through its 6 Cl, Na shares edges with 3 Pu, and corners with 6 Sr. Through its 6 Cl, Sr shares corners with 6 Na and 6 Pu. Through its 6 Cl, Pu shares edges with 3 Na, and corners with 6 Sr.", "The formation energy is relative to bcc Na, fcc Sr (ferromagnetic in r²SCAN+rVV10, unlike the real metal; the moments lower that metal by about 8 meV per Sr atom), distorted δ-Pu (not its usual form, antiferromagnetic in r²SCAN+rVV10, unlike the real metal) and Cl₂ molecules.", "The SrCl₂ in the mixture lies 9 meV per atom below a measured form, which is in space group Fm-3m (COD 1541509).", "The magnetic order is undecided, since the lowest states are too close to rank with confidence.", "A distortion to a lower symmetry strains the crystal by up to 0.6%, which is averaged out in the structure that is given. Before that averaging, Pu has 6 Cl (4 at 2.72 and 2 at 2.74 Å).", "The band gap is direct, at M. Both edges of the gap belong to the majority spin. The valence bands are as high at L, to within 0.01 eV. r²SCAN puts the filled 5f levels of plutonium too high and the empty ones too low, so the real gap may be much wider than r²SCAN's, as it was by 1.5 to 2 eV in our tests of three dioxides."]}, "run_times": {"relaxation_and_ground_state": ["The learned potential PET-OMat, first guess at the structure, which DFT may not use (18 atoms): 10 s on 4 vCPUs (AMD EPYC).", "r²SCAN+rVV10 single point (18 atoms, 32 k-points, spin-polarised): 2.9 min on 4 vCPUs (Intel Xeon).", "r²SCAN+rVV10 single point, 24 runs (spin-polarised): from 17 s (18 atoms, 75 k-points, light settings) to 6.5 min (36 atoms, 32 k-points, light settings) on 16 vCPUs, summing to 46 min.", "r²SCAN+rVV10 relaxation, 3 runs (spin-polarised): from 2.6 min (18 atoms, 75 k-points, 5 steps) to 7.7 min (36 atoms, 8 k-points, 6 steps) on 16 vCPUs (Intel Xeon), summing to 17 min.", "r²SCAN+rVV10 single point with band energies, 3 runs (18 atoms, spin-polarised): from 87 s (18 k-points, bands at 14 k-points) to 3.0 min (75 k-points, bands at 58 k-points) on 16 vCPUs (Intel Xeon), summing to 7.1 min.", "r²SCAN+rVV10+SOC single point with band energies, 2 runs (18 atoms, 18 k-points): 9.5 min (bands at 14 k-points) and 29 min (with a search for the band edges over many further k-points) on 16 vCPUs (Intel Xeon).", "Together these used 29 vCPU-hours."]}}